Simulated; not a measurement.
{"formula": "Cd2OSe", "space_group": "I-42d", "property": "Seebeck coefficient against doping and temperature", "of": {"carriers": "holes"}, "method": {"name": "Boltzmann equation at a constant relaxation time, on HSE06's bands with spin–orbit coupling, as our own script fitted them to its levels and r²SCAN's", "program": "The DFT code and BoltzTraP2 26.3.1", "known_error": "In our tests on 16 doped crystals with gaps under 1 eV in r²SCAN, it missed 66 measured coefficients by 20 μV/K in the median, and nine in ten by under 70."}, "notes": ["BoltzTraP2 interpolated the bands from 108 k-points that symmetry leaves distinct, and misses further points near the edges by about 1 meV.", "Each mass is that of one parabolic band with as many holes and the same conductivity or Seebeck coefficient. Those are of the holes alone, and count the undoped crystal's own among them.", "The values without an axis are for grains of all orientations side by side.", "While one sign of carrier conducts, the coefficient depends on how the relaxation time changes with energy, and not on its length. The second set of values has scattering in proportion to the density of states, which in doped crystals missed measurements by more, nearly always falling short, and sometimes had the wrong sign.", "Doping only moves the Fermi level in the static crystal's bands, which is crude at 10²¹ per cm³. Phonon drag and polarons are left out, and whether the crystal can be so doped or so heated isn't calculated.", "The remaining notes are on the crystal's structure and ground state.", "The gap of an oxide of Zn, Cd, In or tetravalent Sn in r²SCAN is often half the real one."], "caution": "Some of these results are doubtful; see the notes after them.", "structure": {"cell": {"a": 5.609, "c": 10.962}, "sites": [["Cd", "8d", 0.1815, 0.25, 0.125], ["O", "4a", 0, 0, 0], ["Se", "4b", 0, 0, 0.5]], "relaxed_in": "r²SCAN", "starting_structure": "a calculated one from the Alexandria database"}, "values": {"net_doping_per_cm3": [1e+18, 1e+19, 1e+20, 1e+21], "seebeck_coefficient_microvolt_per_K": {"300 K": [565, 370, 192, 76], "600 K": [688, 494, 301, 138], "900 K": [-46, 536, 363, 182]}, "seebeck_coefficient_with_scattering_by_density_of_states_microvolt_per_K": {"300 K": [471, 275, 103, 21], "600 K": [389, 396, 207, 61], "900 K": [-495, -278, 255, 108]}, "seebeck_coefficient_by_axis_microvolt_per_K": {"a": {"300 K": [622, 426, 242, 99], "600 K": [729, 536, 341, 159], "900 K": [-178, 550, 391, 200]}, "c": {"300 K": [550, 353, 174, 59], "600 K": [668, 472, 280, 122], "900 K": [108, 526, 345, 167]}}, "conductivity_over_relaxation_time_1e18_per_ohm_m_s": {"300 K": [0.025, 0.24, 2.1, 13], "600 K": [0.015, 0.15, 1.4, 11], "900 K": [0.031, 0.11, 1.1, 9.3]}, "conductivity_over_relaxation_time_by_axis_1e18_per_ohm_m_s": {"a": {"300 K": [0.0081, 0.08, 0.8, 7.8], "600 K": [0.0075, 0.074, 0.74, 7.0], "900 K": [0.025, 0.068, 0.65, 6.1]}, "c": {"300 K": [0.057, 0.56, 4.6, 22], "600 K": [0.03, 0.3, 2.8, 19], "900 K": [0.042, 0.2, 1.9, 16]}}, "undoped_seebeck_coefficient_microvolt_per_K": {"600 K": -579, "900 K": -392}, "undoped_seebeck_coefficient_with_scattering_by_density_of_states_microvolt_per_K": {"600 K": -632, "900 K": -396}, "undoped_seebeck_coefficient_by_axis_microvolt_per_K": {"a": {"600 K": -630, "900 K": -418}, "c": {"600 K": -500, "900 K": -350}}, "undoped_conductivity_over_relaxation_time_1e18_per_ohm_m_s": {"600 K": 0.0025, "900 K": 0.067}, "undoped_conductivity_over_relaxation_time_by_axis_1e18_per_ohm_m_s": {"a": {"600 K": 0.0023, "900 K": 0.062}, "c": {"600 K": 0.003, "900 K": 0.076}}, "undoped_carriers_of_each_sign_per_cm3": {"600 K": 1.1e+16, "900 K": 3.1e+17}, "fermi_level_below_the_valence_band_top_eV": {"300 K": [-0.11, -0.05, 0.02, 0.13], "600 K": [-0.29, -0.17, -0.05, 0.1], "900 K": [-0.5, -0.32, -0.14, 0.06]}, "conductivity_mass_in_electron_masses": {"300 K": [1.1, 1.2, 1.4, 2.2], "600 K": [1.9, 1.9, 2.0, 2.6], "900 K": [2.5, 2.5, 2.6, 3.0]}, "seebeck_mass_in_electron_masses": {"300 K": [1.7, 1.8, 1.9, 2.6], "600 K": [2.3, 2.3, 2.4, 2.7], "900 K": [2.6, 2.6, 2.6, 2.7]}, "highest_power_factor_over_relaxation_time_1e10_W_per_m_K2_s": {"300 K": 8.2, "600 K": 21, "900 K": 31}, "doping_at_that_power_factor_per_cm3": {"300 K": 3e+20, "600 K": 8e+20, "900 K": 1e+21}, "seebeck_coefficient_at_that_power_factor_microvolt_per_K": {"300 K": 134, "600 K": 149, "900 K": 182}, "gap_of_these_bands_eV": 0.81}, "ground_state": {"method": "r²SCAN", "program": "dft", "energy_above_hull_meV_per_atom": 84, "magnetic_order": "none"}, "notes_on_the_results": {"notes": ["The bands are r²SCAN's, corrected by a fit to HSE06's own levels at 36 k-points. Near the edges the fit misses a point that is left out of it by about 5 meV, on average.", "The bands have a gap of 0.81 eV, against a gap of 0.27 eV in r²SCAN with spin–orbit coupling. HSE06 was made self-consistent on a thin k-mesh, which can widen a narrow gap by about 0.05 eV.", "Within 0.3 eV of their top, the valence bands have maxima at Γ (one valley).", "The undoped crystal's own electrons and holes change the coefficient by 10 μV/K or more up to 10¹⁹ per cm³ at 900 K, and the second set's often at heavier doping and lower temperature too. Those values, of which some even have their sign reversed, hang on the gap, and on giving electrons and holes the same relaxation time.", "The undoped values hang on the gap, and the coefficient above all on the assumption that electrons and holes have the same relaxation time. At 600 K they hold only for a perfect crystal, since a real one's defects can outnumber so few carriers. At 300 K the gap is too wide for the sums to give them.", "The highest power factor is sought among the dopings of 10¹⁷ to 10²¹ per cm³ that give the coefficient the carriers' own sign, and leave the Fermi level within 0.5 eV of the gap. At 900 K it is still rising at one of those limits."]}, "run_times": {"this_property": ["r²SCAN+SOC single point with band energies, 5 runs (8 atoms, 5×5×5 k-mesh): from 10 s (bands at 16 k-points) to 20 s (bands at 72 k-points) on 16 vCPUs, summing to 72 s.", "r²SCAN+SOC single point with band energies, 2 runs (8 atoms, 5×5×5 k-mesh): 33 s (bands at 4 k-points) and 38 s (bands at 6 k-points) on 4 vCPUs.", "Gaussian-process model of a hybrid's correction to the bands, 3 runs: 1 to 2 s each on 4 vCPUs (Intel Xeon), summing to 5 s.", "HSE06+SOC single point with band energies, 2 runs (8 atoms, 3×3×3 k-mesh, light settings): 2.3 min (bands at 18 k-points) and 2.6 min (bands at 12 k-points) on 16 vCPUs (AMD EPYC).", "BoltzTraP2, band interpolation and Boltzmann transport (8 atoms, 10 bands, 108 irreducible k-points): 9 s on 4 vCPUs (Intel Xeon).", "BoltzTraP2, band interpolation and search for valleys (8 atoms, 10 bands, 108 irreducible k-points): 8 s on 4 vCPUs (Intel Xeon).", "Together these used 1.7 vCPU-hours."]}}